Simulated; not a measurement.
{"formula": "In4Te3Se", "space_group": "P2/c", "property": "surface energy and work function", "of": {"face": "(1 0 -1)", "termination": "In4Te3Se, with In4Te3Se at 3.06 Å beneath it as cut"}, "method": {"name": "r²SCAN+rVV10 on a slab", "program": "dft", "known_error": "In our r²SCAN tests, work functions were 0.2 eV too low on average and up to 0.7 (37 faces of 16 crystals), and five elements' mean surface energies within 21% of measurement; compounds' are untested."}, "notes": ["The surface stress is rough: in our test on one face of a metal, it went from 0.8 to 1.9 N/m with the mesh and the thickness.", "The cut breaks 8.1 In–Te (3.03 to 3.15 Å) and 2.7 In–Se (2.96 Å) bonds per nm², for the two new faces together.", "The slab is bare and stoichiometric. A learned potential (PET-OMat) chose its cut and starting positions, from which r²SCAN+rVV10 relaxed it. A reconstruction may have been missed, and no other thickness was tried.", "The values leave out spin–orbit coupling."], "caution": "Some of these results are doubtful; see the notes after them.", "structure": {"cell": {"a": 7.467, "b": 8.645, "c": 7.48, "beta": 109.75}, "sites": [["In", "4g", 0.2539, 0.1325, 0.0078], ["In", "4g", 0.2627, 0.3811, 0.497], ["Te", "2e", 0, 0.1256, 0.25], ["Te", "2e", 0, 0.6235, 0.25], ["Te", "2f", 0.5, 0.8735, 0.25], ["Se", "2f", 0.5, 0.3775, 0.25]], "relaxed_in": "r²SCAN+rVV10", "starting_structure": "a calculated one from the Alexandria database", "slab": {"atoms": 32, "thickness_A": 12.2, "surface_cell": {"a": 8.6, "b": 8.64, "gamma": 90.0}}}, "values": {"surface_energy_J_per_m2": 0.33, "work_function_eV": 4.43, "tensile_surface_stress_averaged_over_directions_N_per_m": 1.4, "outer_atoms_move_out_from_slab_middle_A": {"In": {"least": -0.15, "greatest": 0.06}, "Te": 0.3, "Se": 0.02}}, "ground_state": {"method": "r²SCAN+rVV10", "program": "dft", "energy_above_hull_meV_per_atom": 68, "magnetic_order": "none"}, "notes_on_the_results": {"notes": ["The atoms of so soft a crystal can stay where the learned potential left them, with forces under the limit, so the outer atoms' moves are unsure."]}, "run_times": {"this_property": ["The learned potential PET-OMat, first guess at the structure, which DFT may not use (16 atoms): 8 s on 4 vCPUs (AMD EPYC).", "The learned potential PET-OMat, screening and relaxations of candidate slabs, 3 runs (at most 112 atoms): from 46 s (1 face) to 4.3 min (16 faces) on 16 vCPUs, summing to 6.2 min.", "r²SCAN+rVV10 relaxation in a fixed cell, 2 runs (cell with vacuum, 5 steps): 5 s (32 atoms, 25 k-points) and 6 s (64 atoms, 9 k-points) on one H100 GPU.", "r²SCAN+rVV10 single point (32 atoms, 49 k-points, cell with vacuum): 4 s on one H100 GPU.", "r²SCAN+rVV10 single point, 2 runs: 32 s (16 atoms, 539 k-points) and 1.9 min (64 atoms, 25 k-points, cell with vacuum) on 16 vCPUs (AMD EPYC).", "r²SCAN+rVV10 single point (16 atoms, 550 k-points): 4.6 min on 4 vCPUs (Intel Xeon 6975P-C).", "r²SCAN+rVV10 relaxation in a fixed cell, 2 runs (32 atoms, 25 k-points, cell with vacuum): 55 s (6 steps) and 72 s (8 steps) on 16 vCPUs (AMD EPYC).", "r²SCAN+rVV10 single point, 3 runs: from 43 s (16 atoms, 8×8×8 k-mesh) to 71 s (32 atoms, 64 k-points, cell with vacuum) on 16 vCPUs (AMD EPYC), summing to 2.9 min.", "Together these used 4.0 vCPU-hours and 15 s of an H100.", "These runs were for 4 cuts of its faces together."]}}